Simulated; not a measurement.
{"formula": "CsLiZrCl6", "space_group": "P-31c", "property": "electric field gradients and quadrupole couplings", "method": {"name": "r²SCAN+rVV10", "program": "dft", "known_error": "In our tests on 74 crystals, 83 quadrupole couplings of various elements lay typically 10% from the measured ones, and within 25% four times in five, though small ones can be far off."}, "notes": ["The gradients are for atoms at rest. Vzz is the tensor's principal value of largest size. A coupling is the size of eQVzz/h, for the isotope's tabulated quadrupole moment Q (Stone, IAEA, INDC(NDS)-0833, 2021).", "The remaining notes are on the crystal's structure and ground state.", "The gap of a halide in r²SCAN+rVV10 is typically 25 to 35% too narrow, by our tests."], "values": {"sites": {"Cs": {"Vzz_1e21_V_per_m2": -6.89, "asymmetry": 0.0, "isotope": "133Cs", "quadrupole_coupling_size_MHz": 0.571, "highest_NQR_line_MHz": 0.122}, "Li": {"Vzz_1e21_V_per_m2": -0.006, "asymmetry": 0.0, "isotope": "7Li", "quadrupole_coupling_size_MHz": 0.0061, "highest_NQR_line_MHz": 0.0031}, "Zr": {"Vzz_1e21_V_per_m2": -0.55, "asymmetry": 0.0, "isotope": "91Zr", "quadrupole_coupling_size_MHz": 2.34, "highest_NQR_line_MHz": 0.701}, "Cl": {"Vzz_1e21_V_per_m2": 5.5, "asymmetry": 0.21, "Vzz_axis": "towards a neighbouring Zr", "isotope": "35Cl", "quadrupole_coupling_size_MHz": 10.9, "highest_NQR_line_MHz": 5.47}}}, "structure": {"cell": {"a": 6.507, "c": 15.472}, "sites": [["Cs", "2b", 0, 0, 0], ["Li", "2c", "1/3", "2/3", 0.25], ["Zr", "2d", "2/3", "1/3", 0.25], ["Cl", "12i", 0.0082, 0.3736, 0.6574]], "relaxed_in": "r²SCAN+rVV10", "starting_structure": "a calculated one from the Alexandria database"}, "ground_state": {"method": "r²SCAN+rVV10", "program": "dft", "energy_above_hull_meV_per_atom": 47, "magnetic_order": "none"}, "notes_on_the_results": {"notes": ["By Löwdin's projections, Cl's p orbital along the axis of Vzz holds 1.75 electrons, and the two across it 1.87 each on average. These counts move charge from anions to cations, so they compare only between sites with like neighbours, and to about 0.03 electron. In our tests an imbalance of under 0.2 electron followed the gradient poorly."]}, "run_times": {"this_property": ["r²SCAN+rVV10 single point with electric field gradients (18 atoms, 75 k-points): 5 s on 16 vCPUs (AMD EPYC).", "r²SCAN+rVV10 single point (18 atoms, 75 k-points): 19 s on 16 vCPUs (Intel Xeon).", "Together these used 6.4 vCPU-minutes."]}}